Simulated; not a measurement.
{"formula": "Re2P5", "space_group": "P-1", "property": "band gap", "method": {"name": "HSE06, without phonons or spin–orbit coupling, but for the values that name the coupling", "program": "dft", "known_error": "In our tests on 150 semiconductors to which it gave 1 to 4 eV, HSE06 missed the measured gap by 0.3 eV on average, and was up to about 1 eV too narrow in ionic ones."}, "notes": ["The change that spin–orbit coupling makes to the gap is from HSE06 made self-consistent with it.", "In our tests on 16 gaps under 4 eV, HSE06 with the coupling was 0.2 eV narrower than measured on average, and it can be 1 eV narrower in an ionic crystal."], "structure": {"cell": {"a": 7.35, "b": 8.251, "c": 8.363, "alpha": 69.77, "beta": 67.88, "gamma": 87.07}, "sites": [["Re", "2i", 0.0566, 0.0879, 0.0976], ["Re", "2i", 0.1786, 0.5204, 0.2502], ["Re", "2i", 0.3037, 0.142, 0.7103], ["Re", "2i", 0.4258, 0.5783, 0.8577], ["P", "2i", 0.0228, 0.7823, 0.168], ["P", "2i", 0.108, 0.4158, 0.0479], ["P", "2i", 0.1364, 0.0403, 0.3679], ["P", "2i", 0.1607, 0.584, 0.5208], ["P", "2i", 0.2703, 0.8441, 0.7401], ["P", "2i", 0.281, 0.2532, 0.4034], ["P", "2i", 0.3188, 0.8354, 0.4648], ["P", "2i", 0.3755, 0.4517, 0.636], ["P", "2i", 0.3986, 0.0858, 0.9533], ["P", "2i", 0.4651, 0.6917, 0.056]], "relaxed_in": "r²SCAN", "starting_structure": "a measured one from the Crystallography Open Database"}, "values": {"band_gap_eV": 1.16, "gap_type": "direct", "valence_top_at": "Γ", "conduction_bottom_at": "Γ", "least_direct_gap_eV": 1.16, "band_gap_with_spin_orbit_eV": 1.1, "least_direct_gap_with_spin_orbit_eV": 1.1}, "ground_state": {"method": "r²SCAN", "program": "dft", "energy_above_hull_meV_per_atom": 0, "band_gap_eV": 0.65, "band_gap_with_spin_orbit_eV": 0.61, "magnetic_order": "none"}, "run_times": {"this_property": ["HSE06 single point with band energies (28 atoms, 36 k-points, bands at 6 k-points): 51 s on 32 vCPUs (AMD EPYC).", "HSE06 single point (28 atoms, 8 k-points): 17 s on 16 vCPUs (AMD EPYC).", "HSE06+SOC single point (28 atoms, 8 k-points): 2.4 min on 16 vCPUs (AMD EPYC).", "Together these used 69 vCPU-minutes."]}}